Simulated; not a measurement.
{"formula": "La3Co2Ga3", "space_group": "C2/m", "property": "relaxed structure and formation energy", "method": {"name": "r²SCAN", "program": "dft", "known_error": "On alloys and other crystals with few anions or none in our tests, it missed measured formation enthalpies by 0.05 eV per atom and volumes by 1.5% on average. Its competing phases and elements may have used any of our builds. Put on one zero, their energies agreed within 0.13 meV per atom in nine of ten, but about one magnetic run in fifty ended in another state."}, "notes": ["A learned potential took the relaxation's first steps, and DFT finished it. No distortion of lower symmetry was looked for, except any that an order of spins or orbitals brings, so the crystal may be unstable against one.", "The hull is built from a list of measured and predicted phases of these elements, in the same method. Most of those were relaxed by a learned potential and then loosely by DFT, which in a few left the potential's cell as it was.", "In our tests the cohesive energies of 22 transition metals missed by 0.4 eV per atom on average, and a compound carries its elements' errors in proportion.", "The states at the Fermi level are averaged over about 0.1 eV.", "A label such as La1 counts that element's sites, in the structure's order.", "The formation energy is relative to double hcp La, ferromagnetic fcc Co (lower in r²SCAN than its usual form) and α-Ga.", "Our list of phases has no other structure of this formula, so none was compared.", "r²SCAN puts the magnetic metals Cr, Fe and Co too low in energy beside many of their compounds, so one that has been made can seem unstable, most of all where that element is among its competing phases. In our tests, the formation energies of CoSb, Co₂P, Zr₂Co, HfCo₂, FeGe, FeSi and Cr₃Si lay about 0.1 to 0.2 eV per atom above measured ones, but those of Pt's alloys with Cr or Fe (CrPt₃, FePt, FePt₃ and Fe₃Pt) lay about as far below."], "structure": {"cell": {"a": 16.261, "b": 4.374, "c": 4.996, "beta": 100.14}, "sites": [["La", "2a", 0, 0, 0], ["La", "4i", 0.1623, 0, 0.5678], ["Co", "4i", 0.2098, 0, 0.0677], ["Ga", "2d", 0, 0.5, 0.5], ["Ga", "4i", 0.3521, 0, 0.9514]], "relaxed_in": "r²SCAN", "before_relaxation": {"source": "a calculated one from the Open Quantum Materials Database", "space_group": "C2/m", "cell": {"a": 16.162, "b": 4.398, "c": 5.008, "beta": 99.13}, "sites": [["La", "2a", 0, 0, 0], ["La", "4i", 0.163, 0, 0.5707], ["Co", "4i", 0.2107, 0, 0.0806], ["Ga", "2d", 0, 0.5, 0.5], ["Ga", "4i", 0.3537, 0, 0.945]]}}, "values": {"formation_energy_eV_per_atom": -0.458, "energy_above_hull_meV_per_atom": 60, "cohesive_energy_eV_per_atom": 4.18, "band_gap_eV": 0.0, "states_at_fermi_level_per_eV_per_atom": 0.5, "unenhanced_sommerfeld_coefficient_mJ_per_K2_per_mol_of_atoms": 1.19, "density_g_per_cm3": 7.06, "volume_Å3_per_atom": 21.86, "magnetic_order": "none", "dimensions_of_bonding": 3, "is_polar": false, "nearest_neighbours_Å": {"Co–Ga": 2.4, "La–Co": 2.48, "La–Ga": 3.23, "Ga–Ga": 3.31}, "neighbours": {"La1": "8 Ga (4 at 3.23 and 4 at 3.32 Å), 2 Co at 3.37 Å and 4 La (2 at 3.52 and 2 at 3.69 Å)", "La2": "4 Co (1 at 2.48, 1 at 2.74 and 2 at 3.33 Å, the nearest two 146° apart), 7 Ga at 3.29 to 3.40 Å and 4 La (1 at 3.52, 1 at 3.69 and 2 at 3.75 Å)", "Co": "3 Ga (2 at 2.40 and 1 at 2.48 Å), 5 La (2 at 2.48 to 2.74 and 3 at 3.33 to 3.37 Å) and 2 Co at 2.69 Å", "Ga1": "2 Ga at 3.31 Å and 8 La (4 at 3.32 and 4 at 3.40 Å)", "Ga2": "3 Co (2 at 2.40 and 1 at 2.48 Å), 7 La at 3.23 to 3.37 Å and 1 Ga at 3.31 Å"}, "lowest_mixture_of_other_formulas": [{"formula": "LaGa", "space_group": "Cmcm", "share_of_atoms": 0.75, "formation_energy_eV_per_atom": -0.69, "structure_is_from": "the Materials Project"}, {"formula": "Co", "share_of_atoms": 0.25}], "energy_above_that_mixture_meV_per_atom": 60}, "notes_on_the_results": {"notes": ["The relaxed crystal is itself among the listed phases, one from OQMD.", "No lower state came from starting with parallel or opposed spins."]}, "run_times": {"relaxation_and_ground_state": ["The learned potential PET-OMat, first guess at the structure, which DFT may not use (8 atoms): 18 s on 4 vCPUs (Intel Xeon).", "r²SCAN single point, 3 runs (8 atoms): from 11 s (280 k-points, light settings) to 15 s (288 k-points, light settings) on 4 vCPUs (AMD EPYC), summing to 39 s.", "r²SCAN single point, 9 runs: from 12 s (8 atoms, 540 k-points) to 29 s (16 atoms, 144 k-points, spin-polarised, light settings) on 16 vCPUs, summing to 2.6 min.", "r²SCAN relaxation (8 atoms, 240 k-points, 8 steps): 19 s on 16 vCPUs (AMD EPYC).", "r²SCAN single point with band energies (8 atoms, 280 k-points, bands at 341 k-points): 18 s on 16 vCPUs (AMD EPYC).", "Together these used 56 vCPU-minutes."]}}